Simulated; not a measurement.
{"series": "N as an interstitial at the interfaces of RuAl (CsCl type)", "what_changes": "the other material or the faces that meet", "about": "These values are gathered from the members' own records, and the series may have further members that aren't given here. A pair of members is compared in the methods that have both. The methods disagree on it if two put it in opposite orders, each by more than any stated margin, and it's otherwise too close to tell if one is within that margin. Signs are counted likewise. A percentage is null where the mean size is within the margin. Agreement between methods doesn't show that they're right.", "quantities": [{"quantity": "segregation energy, in eV: the guest's lowest form at the interface less its lowest in the bulk, so negative where it's bound", "methods_and_checks": [{"for": ["coincidence interface of RuAl(110) with N-terminated TiN(111)", "coincidence interface of RuAl(110) with Si-terminated 3C-SiC(111)", "coincidence interface of RuAl(110) with Ti-terminated TiN(111)", "coincidence interface of RuAl(110) with Ti(0001)", "coincidence interface of RuAl(110) with Ta-terminated WC-type TaN(0001)", "metastable form of the coincidence interface of RuAl(110) with O-terminated α-quartz SiO2(0001)", "coincidence interface of RuAl(110) with O-terminated α-quartz SiO2(0001)"], "about": "r²SCAN relaxations, from a learned potential's search, with the other methods as single points on those structures, scaled to their own lattices. They're at 0 K, with one guest in a small periodic cell. A guest is kept to its named sort of site, in the bulk too, though it may prefer another. In our tests on 6 cases at interfaces, twice the area moved the lowest segregation energy by 0.04 eV on average (8% of the mean size, and at most 0.11 eV), and the change in the work of separation by 0.07 eV on average (8% of the mean size, and at most 0.18 eV). Harder searches on other potentials found a form over 0.05 eV lower, in the bulk or at the interface, in none of 20 random cases, and on the faces in 4 of 20. None of those tests had a compound wire or SiO2. An added guest in a conducting compound has many forms. Too few measurements could be compared to pass or fail our segregation energies at interfaces. Against the only one, a loosely measured enthalpy at Al's interface with Al₂O₃, r²SCAN bound the guest too weakly, by 57% of the measured size."}, {"for": ["coincidence interface of RuAl(110) with hcp Co(0001)"], "about": "A guest is kept to its named sort of site, in the bulk too, though it may prefer another. In our tests on 6 cases at interfaces, twice the area moved the lowest segregation energy by 0.04 eV on average (8% of the mean size, and at most 0.11 eV), and the change in the work of separation by 0.07 eV on average (8% of the mean size, and at most 0.18 eV). Harder searches on other potentials found a form over 0.05 eV lower, in the bulk or at the interface, in none of 20 random cases, and on the faces in 4 of 20. None of those tests had a compound wire or SiO2. An added guest in a conducting compound has many forms. Too few measurements could be compared to pass or fail our segregation energies at interfaces. Against the only one, a loosely measured enthalpy at Al's interface with Al₂O₃, r²SCAN bound the guest too weakly, by 57% of the measured size."}], "members": [{"member": "coincidence interface of RuAl(110) with N-terminated TiN(111)", "r²SCAN": -0.19, "PBEsol": -0.25, "RPBE": -0.21}, {"member": "coincidence interface of RuAl(110) with Si-terminated 3C-SiC(111)", "r²SCAN": -1.43, "PBEsol": -1.25, "RPBE": -1.39}, {"member": "coincidence interface of RuAl(110) with hcp Co(0001)"}, {"member": "coincidence interface of RuAl(110) with Ti-terminated TiN(111)", "r²SCAN": -2.3, "PBEsol": -2.33, "RPBE": -2.19}, {"member": "coincidence interface of RuAl(110) with Ti(0001)", "r²SCAN": -2.44, "PBEsol": -2.47, "RPBE": -2.32}, {"member": "coincidence interface of RuAl(110) with Ta-terminated WC-type TaN(0001)", "r²SCAN": -1.54, "PBEsol": -1.63, "RPBE": -1.52}, {"member": "metastable form of the coincidence interface of RuAl(110) with O-terminated α-quartz SiO2(0001)", "note": "The clean interface is only metastable. In r²SCAN, at the interface, the final single point has forces of up to 0.48 eV/Å, so the form may lie somewhat lower. In r²SCAN and RPBE, at the interface, the cell without the guest is magnetic, which may be an artefact.", "r²SCAN": -1.79, "PBEsol": -1.71, "RPBE": -1.78}, {"member": "coincidence interface of RuAl(110) with O-terminated α-quartz SiO2(0001)", "note": "In r²SCAN, at the interface, the final single point has forces of up to 0.26 eV/Å, so the form may lie somewhat lower. In r²SCAN and RPBE, at the interface, the cell without the guest is magnetic, which may be an artefact.", "r²SCAN": -1.53, "PBEsol": -1.38, "RPBE": -1.48}]}, {"quantity": "change in the ideal work of separation, in eV for each guest, when the interface is parted into two free faces, with the guest on the face of the wire", "methods_and_checks": [{"for": ["coincidence interface of RuAl(110) with N-terminated TiN(111)", "coincidence interface of RuAl(110) with Si-terminated 3C-SiC(111)", "coincidence interface of RuAl(110) with Ti-terminated TiN(111)", "coincidence interface of RuAl(110) with Ti(0001)", "coincidence interface of RuAl(110) with Ta-terminated WC-type TaN(0001)", "metastable form of the coincidence interface of RuAl(110) with O-terminated α-quartz SiO2(0001)", "coincidence interface of RuAl(110) with O-terminated α-quartz SiO2(0001)"], "about": "r²SCAN relaxations, from a learned potential's search, with the other methods as single points on those structures, scaled to their own lattices. They're at 0 K, with one guest in a small periodic cell. A guest is kept to its named sort of site, in the bulk too, though it may prefer another. In our tests on 6 cases at interfaces, twice the area moved the lowest segregation energy by 0.04 eV on average (8% of the mean size, and at most 0.11 eV), and the change in the work of separation by 0.07 eV on average (8% of the mean size, and at most 0.18 eV). Harder searches on other potentials found a form over 0.05 eV lower, in the bulk or at the interface, in none of 20 random cases, and on the faces in 4 of 20. None of those tests had a compound wire or SiO2. An added guest in a conducting compound has many forms. This sort missed its lab check, of the sign of a guest's effect on adhesion. With the guest in the lowest form that counted on either face, r²SCAN (in some cases r²SCAN+rVV10) had the right sign in 12 of 13 cases where it lowers a measured adhesion, and in 6 of 11 where it raises one (3 of 11 before we found values on oxides' faces unsound, and stopped counting them). With the guest kept on the wire's face those were 9 of 13 and 9 of 11. Most of the measurements are loose, and a bare face can be far more reactive than a real one."}, {"for": ["coincidence interface of RuAl(110) with hcp Co(0001)"], "about": "A guest is kept to its named sort of site, in the bulk too, though it may prefer another. In our tests on 6 cases at interfaces, twice the area moved the lowest segregation energy by 0.04 eV on average (8% of the mean size, and at most 0.11 eV), and the change in the work of separation by 0.07 eV on average (8% of the mean size, and at most 0.18 eV). Harder searches on other potentials found a form over 0.05 eV lower, in the bulk or at the interface, in none of 20 random cases, and on the faces in 4 of 20. None of those tests had a compound wire or SiO2. An added guest in a conducting compound has many forms. This sort missed its lab check, of the sign of a guest's effect on adhesion. With the guest in the lowest form that counted on either face, r²SCAN (in some cases r²SCAN+rVV10) had the right sign in 12 of 13 cases where it lowers a measured adhesion, and in 6 of 11 where it raises one (3 of 11 before we found values on oxides' faces unsound, and stopped counting them). With the guest kept on the wire's face those were 9 of 13 and 9 of 11. Most of the measurements are loose, and a bare face can be far more reactive than a real one."}], "members": [{"member": "coincidence interface of RuAl(110) with N-terminated TiN(111)", "note": "In r²SCAN, on the faces, the cell without the guest is magnetic, which may be an artefact.", "r²SCAN": -1.16, "PBEsol": -1.21, "RPBE": -1.36}, {"member": "coincidence interface of RuAl(110) with Si-terminated 3C-SiC(111)", "note": "In r²SCAN, PBEsol and RPBE, on the faces, the cell without the guest is magnetic, and the guest can change its moments. ", "r²SCAN": 0.08, "PBEsol": -0.21, "RPBE": -0.17}, {"member": "coincidence interface of RuAl(110) with hcp Co(0001)"}, {"member": "coincidence interface of RuAl(110) with Ti-terminated TiN(111)", "note": "In r²SCAN, PBEsol and RPBE, on the faces, the cell without the guest is magnetic, and the guest can change its moments. The clean RuAl parts more easily within itself, so this isn't where the joint would break, and its own atoms may also gain by staying on the other face.", "r²SCAN": 0.93, "PBEsol": 0.85, "RPBE": 0.6}, {"member": "coincidence interface of RuAl(110) with Ti(0001)", "note": "In r²SCAN, PBEsol and RPBE, on the faces, the cell without the guest is magnetic, and the guest can change its moments. The clean RuAl parts more easily within itself, so this isn't where the joint would break, and its own atoms may also gain by staying on the other face.", "r²SCAN": 1.05, "PBEsol": 0.99, "RPBE": 0.73}, {"member": "coincidence interface of RuAl(110) with Ta-terminated WC-type TaN(0001)", "note": "In r²SCAN, on the faces, the program questioned a state or an energy (lower_energy_magnetic_state). In r²SCAN, on the faces, the cell without the guest is magnetic, which may be an artefact. The clean RuAl parts more easily within itself, so this isn't where the joint would break, and its own atoms may also gain by staying on the other face.", "r²SCAN": 0.15, "PBEsol": 0.14, "RPBE": -0.08}, {"member": "metastable form of the coincidence interface of RuAl(110) with O-terminated α-quartz SiO2(0001)", "note": "The clean interface is only metastable. In r²SCAN, at the interface, the final single point has forces of up to 0.48 eV/Å, so the form may lie somewhat lower. In r²SCAN and RPBE, at the interface, the cell without the guest is magnetic, which may be an artefact. In r²SCAN, PBEsol and RPBE, on the faces, the cell without the guest is magnetic, and the guest can change its moments. The clean RuAl parts more easily within itself, so this isn't where the joint would break, and its own atoms may also gain by staying on the other face. So its faces are metastable, and the value of a guest that disturbs them is unsure by up to about 2.1 eV. The bare oxygen-rich face is far more reactive than a real one, and the lowest way of pairing its oxygens wasn't searched for.", "r²SCAN": 0.07, "PBEsol": -0.22, "RPBE": -0.25}, {"member": "coincidence interface of RuAl(110) with O-terminated α-quartz SiO2(0001)", "note": "In r²SCAN, at the interface, the final single point has forces of up to 0.26 eV/Å, so the form may lie somewhat lower. In r²SCAN and RPBE, at the interface, the cell without the guest is magnetic, which may be an artefact. In r²SCAN and RPBE, on the faces, the cell without the guest is magnetic, which may be an artefact. The clean RuAl parts more easily within itself, so this isn't where the joint would break, and its own atoms may also gain by staying on the other face. So its faces are metastable, and the value of a guest that disturbs them is unsure by up to about 1.3 eV. The bare oxygen-rich face is far more reactive than a real one, and the lowest way of pairing its oxygens wasn't searched for.", "r²SCAN": 0.03, "PBEsol": 0.0, "RPBE": -0.12}]}, {"quantity": "change in the ideal work of separation, in eV for each guest, when the interface is parted into two free faces, with the guest on the face of the other material", "methods_and_checks": [{"for": ["coincidence interface of RuAl(110) with N-terminated TiN(111)", "coincidence interface of RuAl(110) with Si-terminated 3C-SiC(111)", "coincidence interface of RuAl(110) with Ti-terminated TiN(111)", "coincidence interface of RuAl(110) with Ti(0001)", "coincidence interface of RuAl(110) with Ta-terminated WC-type TaN(0001)"], "about": "r²SCAN relaxations, from a learned potential's search, with the other methods as single points on those structures, scaled to their own lattices. They're at 0 K, with one guest in a small periodic cell. A guest is kept to its named sort of site, in the bulk too, though it may prefer another. In our tests on 6 cases at interfaces, twice the area moved the lowest segregation energy by 0.04 eV on average (8% of the mean size, and at most 0.11 eV), and the change in the work of separation by 0.07 eV on average (8% of the mean size, and at most 0.18 eV). Harder searches on other potentials found a form over 0.05 eV lower, in the bulk or at the interface, in none of 20 random cases, and on the faces in 4 of 20. None of those tests had a compound wire or SiO2. An added guest in a conducting compound has many forms. This sort missed its lab check, of the sign of a guest's effect on adhesion. With the guest in the lowest form that counted on either face, r²SCAN (in some cases r²SCAN+rVV10) had the right sign in 12 of 13 cases where it lowers a measured adhesion, and in 6 of 11 where it raises one (3 of 11 before we found values on oxides' faces unsound, and stopped counting them). With the guest kept on the wire's face those were 9 of 13 and 9 of 11. Most of the measurements are loose, and a bare face can be far more reactive than a real one."}, {"for": ["coincidence interface of RuAl(110) with hcp Co(0001)"], "about": "A guest is kept to its named sort of site, in the bulk too, though it may prefer another. In our tests on 6 cases at interfaces, twice the area moved the lowest segregation energy by 0.04 eV on average (8% of the mean size, and at most 0.11 eV), and the change in the work of separation by 0.07 eV on average (8% of the mean size, and at most 0.18 eV). Harder searches on other potentials found a form over 0.05 eV lower, in the bulk or at the interface, in none of 20 random cases, and on the faces in 4 of 20. None of those tests had a compound wire or SiO2. An added guest in a conducting compound has many forms. This sort missed its lab check, of the sign of a guest's effect on adhesion. With the guest in the lowest form that counted on either face, r²SCAN (in some cases r²SCAN+rVV10) had the right sign in 12 of 13 cases where it lowers a measured adhesion, and in 6 of 11 where it raises one (3 of 11 before we found values on oxides' faces unsound, and stopped counting them). With the guest kept on the wire's face those were 9 of 13 and 9 of 11. Most of the measurements are loose, and a bare face can be far more reactive than a real one."}], "members": [{"member": "coincidence interface of RuAl(110) with N-terminated TiN(111)", "note": "In r²SCAN, on the faces, the cell without the guest is magnetic, which may be an artefact.", "r²SCAN": 0.37, "PBEsol": -0.04, "RPBE": -0.48}, {"member": "coincidence interface of RuAl(110) with Si-terminated 3C-SiC(111)", "note": "In r²SCAN, PBEsol and RPBE, on the faces, the cell without the guest is magnetic, and the guest can change its moments. ", "r²SCAN": -0.31, "PBEsol": -0.84, "RPBE": -0.66}, {"member": "coincidence interface of RuAl(110) with hcp Co(0001)"}, {"member": "coincidence interface of RuAl(110) with Ti-terminated TiN(111)", "note": "In r²SCAN, PBEsol and RPBE, on the faces, the cell without the guest is magnetic, and the guest can change its moments. The clean RuAl parts more easily within itself, so this isn't where the joint would break, and its own atoms may also gain by staying on the other face.", "r²SCAN": -0.77, "PBEsol": -0.66, "RPBE": -0.98}, {"member": "coincidence interface of RuAl(110) with Ti(0001)", "note": "In r²SCAN, PBEsol and RPBE, on the faces, the cell without the guest is magnetic, and the guest can change its moments. The clean RuAl parts more easily within itself, so this isn't where the joint would break, and its own atoms may also gain by staying on the other face.", "r²SCAN": -0.87, "PBEsol": -0.95, "RPBE": -1.19}, {"member": "coincidence interface of RuAl(110) with Ta-terminated WC-type TaN(0001)", "note": "In r²SCAN, on the faces, the program questioned a state or an energy (lower_energy_magnetic_state). In r²SCAN, on the faces, the cell without the guest is magnetic, which may be an artefact. The clean RuAl parts more easily within itself, so this isn't where the joint would break, and its own atoms may also gain by staying on the other face.", "r²SCAN": -1.81, "PBEsol": -1.56, "RPBE": -1.88}]}]}